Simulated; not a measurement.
{"material": "amorphous SiO₂/largely crystalline HfO₂ with an oxide layer of 50% B and 50% Y", "family": "dipole layers between amorphous silica and largely crystalline hafnia", "design": {"dopant": "B", "codopant": "Y", "share": 50}, "added_cations_1e14_per_cm2": {"B": 3.63, "Y": 3.63}, "method": "Learned potentials made this structure. NEP89 quenched the two films, and PET-MAD relaxed them, and then, with every mass set to 25 u, melted the middle of the stack at 5000 K, held it at 3200 K for 4.5 ps, cooled it to 1400 K in 9 ps and then to 100 K, and relaxed it. r²SCAN at 500 eV (PAW, Γ point, dipole correction) then relaxed it for up to 12 steps, towards 0.12 eV/Å. Atoms tagged 0 stayed where the potentials put them, and those tagged 2 moved as one body. The undoped stacks' and crystalline oxides' values were calculated beforehand in the DFT code, with the same PAW files. A threshold shift is the vacuum step of a blank, which is the same stack with a layer of HfO₂, less this stack's.", "check_against_measurements": "This method missed its check: for six elements, differences between mean shifts were 0.32 V off, where 0.25 was allowed and predicting no change gives 0.44. That supports a large change's direction, and not its size. The other quantities are unchecked. No measured shift was compared for B. Measured with Y alone, in other stacks: −0.14 V for 0.1 nm of its oxide, and −0.22 V for 0.7 nm (Zheng et al., IEEE Transactions on Electron Devices, 2022).", "limits": "There is no silicon channel, gate metal or fixed charge, and the layer was put at the interface by hand. The potentials have no explicit long-range electrostatics. PET-MAD's energies favour large dipoles more than r²SCAN's do, so it probably exaggerates differences between layers. The slab's free faces can set its gap. The melt's height is fixed by an assumed volume for each oxide, which the added thickness mostly repeats.", "note": "This is one small glass. Its step scatters from glass to glass by 0.6 to 1.2 V, depending on the layer, so only the mean of many is a prediction. A state's shares are as the DFT code divides it among the atoms, and another division would give other shares.", "zero_of_the_shifts": "The blank only adds HfO₂ to HfO₂, which should shift nothing, yet its vacuum step lies 0.26 ± 0.05 V from that of the stack with no layer, for an unknown cause. So the zero of these shifts is unsure by about that much, and those from the blank were mostly more negative than the measured ones. This layer's mean shift is negative from the blank and positive from the stack with no layer, so the calculation doesn't show which way it moves a threshold.", "threshold_shift_of_all_cells_V": {"mean": -0.194, "standard_error": 0.08, "cells": 128, "mean_from_the_stack_with_no_layer": 0.071}, "r2SCAN": {"vacuum_step_hafnia_less_silica_eV": -0.896, "slab_gap_eV": 4.378, "highest_filled_state_shares": {"O": 0.96, "Si": 0.0, "Hf": 0.04, "B": 0.0, "Y": 0.0}, "lowest_empty_state_shares": {"O": 0.47, "Si": 0.01, "Hf": 0.46, "B": 0.01, "Y": 0.05}, "threshold_shift_V": -0.688, "largest_force_left_eV_per_angstrom": 0.116, "dopants": {"B": {"effective_coordination_number": 2.93, "oxygen_bond_angstrom": 1.372, "share_of_its_oxygens_on_Si": 0.09, "share_of_its_oxygens_on_Hf": 0.73}, "Y": {"effective_coordination_number": 4.57, "oxygen_bond_angstrom": 2.234, "share_of_its_oxygens_on_Si": 0.61, "share_of_its_oxygens_on_Hf": 0.39}}, "Si_O_Si_bridges": 43, "oxygens_on_one_Si": 10, "O_O_bonds": 0}, "structure_from_the_learned_potentials": {"cell_angstrom": [10.5, 10.5, 29.0], "elements": "O O Si O O O O Si O O O Si O O O Si O Si Si O O O O O O O Si O Si Si O O O Si O O Si O Si O Si O O O O Si O O Si O Si O O O O Si O O Si O O Si Si O O Si Si O Si Si O O O Hf O Hf O Hf Hf Hf Hf Hf O O O O O Hf O O O O O O O Hf O Hf O Hf O Hf O O Hf O Hf O Hf O O O Hf O O O O Hf O O O O O Hf O Hf Hf O O O Hf O Hf O O O O Hf O Hf O O O O O O B O B O Y B O O O O Y O O Y O Y B O", "tags": "01110110011110011111010011011001010100000110011000001100011110110000110111122212122222121112121122212221112212111122212212121121121111112222212111111111111111111111", "positions_angstrom": [[8.967, 6.445, 8.297], [7.606, 1.496, 13.264], [2.387, 2.596, 11.68], [5.186, 6.384, 10.077], [9.405, 0.626, 8.183], [7.043, 5.072, 11.705], [9.219, 4.947, 10.369], [9.169, 3.607, 6.428], [5.308, 5.463, 5.469], [3.007, 3.591, 12.812], [7.45, 9.696, 12.193], [6.55, 8.708, 11.321], [1.068, 8.064, 11.507], [7.286, 8.563, 8.061], [1.901, 3.538, 7.71], [10.386, 2.939, 13.311], [8.706, 0.779, 10.679], [2.043, 4.338, 9.089], [9.696, 10.481, 9.659], [2.813, 9.465, 9.81], [4.008, 9.13, 7.55], [3.612, 4.726, 9.227], [6.119, 5.39, 7.902], [0.86, 5.498, 8.97], [5.262, 9.618, 10.884], [3.605, 8.869, 14.5], [3.455, 10.267, 8.545], [9.26, 6.209, 12.696], [1.696, 9.45, 11.018], [6.698, 5.622, 6.35], [3.082, 10.198, 5.388], [0.634, 0.052, 10.398], [2.336, 0.606, 7.721], [7.563, 0.81, 11.845], [7.866, 4.524, 6.003], [9.15, 3.509, 12.412], [9.377, 0.523, 6.556], [7.292, 7.122, 5.994], [1.704, 3.716, 6.107], [3.676, 7.601, 5.254], [1.979, 0.696, 6.126], [1.016, 2.146, 12.443], [5.934, 7.519, 12.299], [3.804, 6.419, 7.434], [4.608, 0.813, 9.068], [3.43, 4.923, 13.545], [2.453, 10.03, 12.369], [8.884, 2.026, 6.104], [8.414, 7.812, 8.971], [9.402, 3.874, 8.013], [4.685, 5.792, 8.625], [0.396, 0.261, 5.979], [1.824, 3.388, 10.38], [0.87, 9.241, 14.341], [2.661, 4.949, 5.544], [9.754, 5.168, 8.918], [0.123, 4.007, 5.746], [0.291, 4.198, 14.264], [2.377, 9.761, 13.962], [4.704, 5.482, 12.642], [7.477, 7.76, 10.353], [7.172, 8.71, 6.427], [8.688, 4.982, 11.876], [3.582, 1.556, 11.297], [8.358, 9.813, 6.058], [4.127, 9.036, 5.933], [3.829, 6.07, 5.851], [2.122, 2.226, 5.551], [5.772, 6.03, 11.546], [4.877, 0.736, 10.665], [5.762, 9.239, 5.761], [9.556, 8.87, 9.361], [6.78, 6.632, 15.219], [4.0, 3.943, 16.844], [5.455, 8.04, 17.801], [3.842, 9.398, 22.211], [0.341, 5.517, 23.691], [2.089, 1.562, 23.314], [3.674, 8.541, 18.471], [7.338, 4.154, 22.221], [2.187, 5.837, 19.648], [2.091, 6.814, 23.319], [9.08, 5.564, 21.74], [7.342, 7.962, 23.746], [9.078, 0.314, 21.728], [0.34, 7.96, 23.742], [0.284, 6.85, 19.677], [0.34, 4.151, 22.216], [7.662, 9.538, 19.925], [2.681, 2.043, 18.752], [7.938, 1.955, 16.418], [5.593, 8.284, 21.93], [4.211, 4.864, 15.019], [2.089, 5.563, 21.736], [0.354, 9.556, 20.048], [6.982, 3.433, 18.197], [7.338, 2.709, 23.744], [7.34, 9.4, 22.211], [9.087, 3.038, 21.927], [9.0, 5.794, 19.482], [9.089, 8.284, 21.927], [0.339, 9.399, 22.213], [7.334, 0.267, 23.685], [7.195, 4.279, 20.036], [5.457, 5.858, 19.742], [8.968, 7.352, 18.046], [9.086, 1.564, 23.313], [5.588, 3.038, 21.93], [2.029, 0.438, 19.634], [5.591, 5.566, 21.738], [5.515, 2.665, 16.953], [2.524, 4.609, 18.038], [1.09, 3.165, 18.447], [0.283, 1.658, 19.655], [3.842, 0.264, 23.684], [2.092, 3.035, 21.925], [0.34, 2.707, 23.737], [9.251, 0.354, 19.61], [5.587, 0.315, 21.726], [3.84, 7.959, 23.742], [7.758, 1.518, 18.677], [2.09, 8.284, 21.927], [3.855, 4.568, 20.187], [5.592, 6.813, 23.324], [2.811, 2.62, 15.971], [9.555, 3.72, 15.866], [5.588, 1.56, 23.314], [9.094, 5.95, 15.521], [8.625, 4.443, 17.868], [0.332, 0.267, 23.684], [7.34, 8.53, 18.274], [0.067, 2.344, 16.982], [0.393, 8.254, 18.172], [7.126, 10.258, 17.113], [3.687, 9.773, 20.007], [0.432, 4.394, 19.94], [7.337, 5.517, 23.701], [9.089, 6.815, 23.323], [3.837, 2.707, 23.744], [3.84, 4.151, 22.218], [2.087, 0.312, 21.731], [5.544, 4.953, 17.952], [3.84, 5.517, 23.693], [9.72, 9.995, 17.753], [6.23, 1.463, 11.122], [2.28, 0.674, 14.848], [3.252, 1.671, 15.094], [2.213, 7.251, 18.102], [10.25, 6.224, 16.296], [7.232, 6.86, 19.685], [4.883, 7.194, 14.368], [7.716, 5.696, 15.289], [0.302, 7.449, 16.234], [2.004, 9.781, 17.902], [9.878, 1.951, 14.514], [7.547, 4.307, 15.177], [0.532, 7.167, 13.394], [2.515, 6.218, 13.69], [0.288, 5.095, 16.848], [6.43, 2.342, 14.775], [3.882, 7.107, 19.9], [0.203, 0.428, 15.836], [7.604, 0.983, 17.345], [4.438, 1.628, 14.496]]}, "structure_after_r2SCAN": {"cell_angstrom": [10.5, 10.5, 29.0], "elements": "O O Si O O O O Si O O O Si O O O Si O Si Si O O O O O O O Si O Si Si O O O Si O O Si O Si O Si O O O O Si O O Si O Si O O O O Si O O Si O O Si Si O O Si Si O Si Si O O O Hf O Hf O Hf Hf Hf Hf Hf O O O O O Hf O O O O O O O Hf O Hf O Hf O Hf O O Hf O Hf O Hf O O O Hf O O O O Hf O O O O O Hf O Hf Hf O O O Hf O Hf O O O O Hf O Hf O O O O O O B O B O Y B O O O O Y O O Y O Y B O", "tags": "01110110011110011111010011011001010100000110011000001100011110110000110111122212122222121112121122212221112212111122212212121121121111112222212111111111111111111111", "positions_angstrom": [[8.967, 6.445, 8.297], [7.698, 1.466, 13.227], [2.42, 2.6, 11.666], [5.189, 6.385, 10.073], [9.405, 0.626, 8.183], [7.06, 5.06, 11.684], [9.232, 4.945, 10.366], [9.169, 3.607, 6.428], [5.308, 5.463, 5.469], [3.022, 3.583, 12.817], [7.45, 9.672, 12.184], [6.545, 8.69, 11.314], [1.077, 8.053, 11.505], [7.286, 8.563, 8.061], [1.901, 3.538, 7.71], [10.43, 2.93, 13.245], [8.723, 0.741, 10.658], [2.045, 4.343, 9.085], [9.723, 10.463, 9.645], [2.816, 9.434, 9.78], [4.008, 9.13, 7.55], [3.614, 4.728, 9.219], [6.119, 5.39, 7.902], [0.86, 5.498, 8.97], [5.265, 9.604, 10.872], [3.72, 8.874, 14.484], [3.455, 10.267, 8.545], [9.257, 6.214, 12.689], [1.722, 9.421, 11.0], [6.698, 5.622, 6.35], [3.082, 10.198, 5.388], [0.658, 0.031, 10.391], [2.336, 0.606, 7.721], [7.593, 0.774, 11.822], [7.866, 4.524, 6.003], [9.176, 3.505, 12.38], [9.377, 0.523, 6.556], [7.292, 7.122, 5.994], [1.704, 3.716, 6.107], [3.676, 7.601, 5.254], [1.979, 0.696, 6.126], [1.046, 2.115, 12.39], [5.943, 7.499, 12.291], [3.804, 6.419, 7.434], [4.608, 0.813, 9.068], [3.459, 4.924, 13.531], [2.559, 9.981, 12.309], [8.884, 2.026, 6.104], [8.414, 7.812, 8.971], [9.402, 3.874, 8.013], [4.685, 5.792, 8.625], [0.396, 0.261, 5.979], [1.844, 3.401, 10.379], [0.981, 9.25, 14.282], [2.661, 4.949, 5.544], [9.754, 5.168, 8.918], [0.123, 4.007, 5.746], [0.373, 4.194, 14.178], [2.494, 9.741, 13.905], [4.738, 5.441, 12.621], [7.478, 7.752, 10.345], [7.172, 8.71, 6.427], [8.704, 4.984, 11.868], [3.615, 1.564, 11.292], [8.358, 9.813, 6.058], [4.127, 9.036, 5.933], [3.829, 6.07, 5.851], [2.122, 2.226, 5.551], [5.787, 6.016, 11.534], [4.894, 0.727, 10.662], [5.762, 9.239, 5.761], [9.571, 8.857, 9.344], [6.91, 6.639, 15.114], [4.123, 3.907, 16.81], [5.633, 8.048, 17.648], [4.023, 9.436, 22.066], [0.522, 5.555, 23.545], [2.27, 1.599, 23.169], [3.852, 8.59, 18.307], [7.519, 4.192, 22.076], [2.365, 5.894, 19.514], [2.272, 6.852, 23.174], [9.262, 5.602, 21.594], [7.524, 8.0, 23.6], [9.259, 0.351, 21.582], [0.521, 7.997, 23.596], [0.458, 6.889, 19.542], [0.521, 4.189, 22.071], [7.846, 9.541, 19.79], [2.839, 2.106, 18.62], [8.055, 2.001, 16.356], [5.774, 8.321, 21.785], [4.267, 4.875, 14.995], [2.27, 5.601, 21.59], [0.538, 9.589, 19.904], [7.118, 3.435, 18.101], [7.519, 2.747, 23.598], [7.521, 9.438, 22.066], [9.268, 3.075, 21.782], [9.178, 5.808, 19.355], [9.27, 8.322, 21.782], [0.52, 9.437, 22.067], [7.516, 0.305, 23.54], [7.366, 4.31, 19.912], [5.624, 5.902, 19.595], [9.147, 7.344, 17.909], [9.267, 1.601, 23.168], [5.769, 3.075, 21.784], [2.202, 0.478, 19.485], [5.772, 5.604, 21.592], [5.631, 2.616, 16.908], [2.645, 4.653, 17.93], [1.215, 3.204, 18.338], [0.442, 1.691, 19.53], [4.023, 0.302, 23.539], [2.273, 3.072, 21.779], [0.521, 2.745, 23.591], [9.419, 0.372, 19.486], [5.768, 0.352, 21.58], [4.022, 7.996, 23.596], [7.906, 1.522, 18.597], [2.271, 8.322, 21.782], [4.042, 4.607, 20.034], [5.773, 6.851, 23.178], [2.961, 2.631, 15.846], [9.654, 3.712, 15.8], [5.769, 1.598, 23.169], [9.208, 5.941, 15.459], [8.77, 4.424, 17.758], [0.513, 0.304, 23.538], [7.525, 8.53, 18.14], [0.22, 2.352, 16.879], [0.563, 8.269, 18.034], [7.27, 10.28, 17.017], [3.855, 9.807, 19.847], [0.566, 4.437, 19.824], [7.518, 5.555, 23.556], [9.27, 6.852, 23.178], [4.018, 2.744, 23.598], [4.021, 4.188, 22.072], [2.268, 0.349, 21.586], [5.704, 4.965, 17.812], [4.021, 5.554, 23.548], [9.853, 9.992, 17.628], [6.257, 1.436, 11.116], [2.411, 0.675, 14.752], [3.387, 1.667, 14.983], [2.387, 7.297, 17.956], [10.379, 6.214, 16.212], [7.405, 6.886, 19.545], [4.952, 7.162, 14.394], [7.836, 5.694, 15.184], [0.452, 7.43, 16.094], [2.149, 9.831, 17.757], [9.942, 1.951, 14.457], [7.657, 4.31, 15.072], [0.56, 7.148, 13.4], [2.562, 6.23, 13.661], [0.416, 5.096, 16.778], [6.531, 2.348, 14.709], [4.061, 7.154, 19.736], [0.338, 0.439, 15.743], [7.733, 1.006, 17.266], [4.569, 1.612, 14.372]]}, "run_times": ["melt and quench of 2 cells with the learned potential PET-MAD, 64 runs (164 atoms): 2,114 to 5,485 s each on 4 vCPUs (AMD EPYC, Intel Xeon).", "r²SCAN relaxation, 128 runs (164 atoms): 118 to 1,173 s each on 16 vCPUs (AMD EPYC, Intel Xeon).", "HSE06 single point, 4 runs (164 atoms): 602 to 1,145 s each on 16 vCPUs (Intel Xeon)."]}